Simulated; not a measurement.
{"formula": "Ni2Bi3", "space_group": "R-3c", "property": "Bader charges", "method": {"name": "r²SCAN, with Bader's analysis of the density", "program": "our DFT code", "known_error": "In our tests on over 100 crystals, our DFT code's and VASP's mean charges of an element differed by 0.01 e in the median, and by about 0.3 e at most, in perchlorates, where our DFT code's match a calculation with all the electrons."}, "notes": ["A Bader charge is not an oxidation state: in a salt it's usually smaller, and in an alloy it also counts how the atoms share the space.", "Our own script averages the atoms' charges, and gives any maximum of the density on a bond between two like atoms of a non-metal or metalloid to those atoms.", "Electrons between the atoms, as in an electride, count as an atom's unless the density has a maximum there.", "The values leave out spin–orbit coupling."], "structure": {"cell": {"a": 6.86, "c": 16.314}, "sites": [["Ni", "12c", 0, 0, 0.1677], ["Bi", "18e", 0.3416, 0, 0.25]], "relaxed_in": "r²SCAN", "starting_structure": "a calculated one from the Alexandria database"}, "values": {"mean_charges_e": {"Ni": -0.22, "Bi": 0.15}, "mean_basin_volumes_Å3": {"Ni": 14.3, "Bi": 27.4}}, "ground_state": {"method": "r²SCAN", "program": "our DFT code", "energy_above_hull_meV_per_atom": 34, "magnetic_order": "none"}, "run_times": {"this_property": ["Our DFT code, r²SCAN single point with Bader charges (10 atoms, 432 k-points): 30 s on 4 vCPUs (AMD EPYC)."]}}